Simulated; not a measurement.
{"material": "amorphous In₆₅Zn₃₅ oxide", "family": "amorphous oxide semiconductors", "design": {"base": "Zn", "second": "In", "second_percent": 65, "third": null, "third_percent": 0, "fourth": null, "fourth_percent": 0}, "nominal_atomic_percent": {"In": 27.96, "O": 56.99, "Zn": 15.05}, "method": "The learned potential PET-MAD-S 1.6 cooled 6 melts of about 100 atoms (starting temperature 3100 to 3600 K) at 68 to 80 K/ps, with its pressure corrected to DFT's, to 45% of their starting temperature, and then to 300 K in a few ps. r²SCAN+rVV10 then relaxed each glass's atoms and volume at 0 K. Springs kept the hot anions from pairing. So fast a quench leaves more disorder than a real glass has, and the composition may really crystallise or unmix. VASP then calculated the cells in r²SCAN+rVV10 at one k-point, without spin. A cell counts as relaxed if no force is over 0.15 eV/Å. A learned potential proposes how the ions follow a strain or a field, and directions in which it slides are pinned. That can leave one cell's modulus a fifth too high. The moduli are Voigt's averages, an upper bound. Neighbours are counted within 1.32 times the cation's usual distance to its three nearest anions, and their means are over the cations. The mean bond length averages each kind of bond's median. The formation energy is from the elements' crystals and molecules, whose runs had their own cutoff and k-meshes, with no correction. The electrons' responses are plain r²SCAN's. ε∞ is from our DFT code, by perturbation theory on a 3×3×3 mesh, with the cells as VASP had relaxed them. The ions' part of κ is VASP's, with Born charges from a finite field at one k-point. The spectrum is VASP's, of independent electrons on a 3×3×3 mesh, with the empty bands raised by HSE06's shift. Tauc's line is fitted where α is 30,000 to 200,000 per cm, and no gap is given where it ends well below the cells' lowest transitions. The index is at 633 nm, from our DFT code's ε∞, with that spectrum's dispersion.", "check_against_measurements": {"summary": "Against measurements on dense films and bulk glasses of oxides and oxynitrides, this method's mean error, and its root-mean-square error in a change, were: density 1% low and 5% (45 cases); Young's modulus 18% low and 21% (29 cases); index 1% high and 3% (34 cases); dielectric constant κ 3% low and 37% (76 cases); Tauc gap 13% low and 23% (31 cases, and 1 with no value). Over amorphous materials of all sorts, they were 1% high and 2% for 50 bond lengths, and 1% high and 13% for 53 coordination numbers. No formation energy or thermal conductivity was compared. Those cases had ε∞ from VASP's finite field at one k-point, so the index and κ with our DFT code's ε∞ haven't been compared with measurements.", "properties": {"density": {"bar": "met", "least_change_taken_as_resolved": "12%"}, "Young's modulus": {"bar": "missed, with an error in a change of 21% (23% among films), against a bar of 11% and 64% for predicting no change", "least_change_taken_as_resolved": "26%"}, "refractive index": {"bar": "missed, with an error in a change of 4.1% among films, against a bar of 3.5% and 19% for predicting no change", "least_change_taken_as_resolved": "7%"}, "dielectric constant κ": {"bar": "missed, with an error in a change of 37% (45% among films), against a bar of 15% and 90% for predicting no change", "least_change_taken_as_resolved": "57%"}, "mean bond length": {"bar": "missed, with an error in a change of 2.7% among films, against a bar of 2% and 22% for predicting no change", "least_change_taken_as_resolved": "4%"}, "mean coordination number": {"bar": "missed, with an error in a change of 13% (15% among films), against a bar of 10% and 69% for predicting no change", "least_change_taken_as_resolved": "17%"}}}, "density_g_per_cm3": {"mean": 6.551, "standard_error": 0.047, "cells": 6}, "youngs_modulus_gpa": {"mean": 99.627, "standard_error": 4.775, "cells": 6}, "refractive_index": {"mean": 2.228, "standard_error": 0.008, "cells": 4}, "static_dielectric_constant": {"mean": 16.022, "standard_error": 1.015, "cells": 4}, "mean_coordination": {"mean": 5.143, "standard_error": 0.055, "cells": 6}, "mean_bond_length_angstrom": {"mean": 2.111, "standard_error": 0.004, "cells": 6}, "formation_energy_ev_per_atom": {"mean": -1.699, "standard_error": 0.007, "cells": 6}, "reuss_lower_bound_on_youngs_modulus_gpa": 88.658, "neighbours": {"In": {"O": {"number": 5.565, "median_distance_angstrom": 2.158}}, "O": {"In": {"number": 2.734, "median_distance_angstrom": 2.158}, "Zn": {"number": 1.146, "median_distance_angstrom": 2.0}}, "Zn": {"O": {"number": 4.356, "median_distance_angstrom": 2.0}}}, "notes_on_the_results": {"remarks": ["HSE06's highest filled and lowest empty levels at Γ, which may be a defect's, lie 2.07, 1.87, 2.00, 1.95 eV apart in the cells. It puts the six levels on each side of the gap 1.16 eV further apart, on average, than r²SCAN does.", "No Tauc gap is given, since the fitted line ends below the cells' lowest transitions.", "The cells' own indices are 2.237, 2.222, 2.244, 2.210, and those cells' mean density is 6.542 g/cm³.", "These cells' mean spectrum absorbs at the index's wavelength (α is about 1,000 cm⁻¹), so that figure is the real part."]}, "run_times": ["r²SCAN response to a field in our DFT code, 4 runs (100 atoms): 31 to 34 s each on one H100."]}